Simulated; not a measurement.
{"formula": "BaMg2OsH8", "space_group": "P4_2/mmc", "property": "quasiparticle band gap", "method": {"name": "G₀W₀ from r²SCAN, without phonons or spin–orbit coupling, but for the values that name the coupling", "program": "dft", "known_error": "In our tests on nine compounds of Fe, Co, Ni, Ru or Pt without moments, whose gaps are under 3 eV, G₀W₀ from r²SCAN missed the measured gap by 0.25 eV on average, and was usually too wide."}, "notes": ["For the gap with spin–orbit coupling, each band edge is moved as the coupling moves it in r²SCAN.", "Excitons absorb light below this gap: by some tens of meV in a covalent semiconductor, by up to several tenths of an eV in an oxide, and by 1 to 4 eV where molecular ions or separate groups, such as NO₂⁻ or VO₄³⁻, hold them.", "The DFT code gives the quasiparticle levels, and our own scripts extrapolate them in plane waves and k-points and interpolate them onto a denser mesh of k-points.", "Coordinates of k are in the reciprocal axes of the conventional cell."], "structure": {"cell": {"a": 4.964, "c": 10.809}, "sites": [["Ba", "2c", 0, 0.5, 0], ["Mg", "4i", 0, 0.5, 0.3604], ["Os", "2e", 0, 0, 0.25], ["H", "4g", 0, 0, 0.0936], ["H", "4k", 0.2498, 0.5, 0.5], ["H", "8n", 0.2436, 0.2436, 0.25]], "relaxed_in": "r²SCAN", "starting_structure": "a measured one from the Crystallography Open Database"}, "values": {"band_gap_eV": 3.89, "gap_type": "indirect", "valence_top_at": "Z", "conduction_bottom_at": "M", "least_direct_gap_eV": 4.01, "least_direct_gap_at": "near k = (0.5, 0.5, 0.25)", "numerical_error_eV": 0.08, "quasiparticle_weight_at_valence_top": 0.77, "quasiparticle_weight_at_conduction_bottom": 0.82, "gap_between_the_same_states_in_r²SCAN_eV": 2.52, "gap_between_the_same_states_with_bare_exchange_eV": 10.0, "band_gap_with_spin_orbit_eV": 3.77, "gap_type_with_spin_orbit": "indirect, but nearly direct", "valence_top_with_spin_orbit_at": "A", "least_direct_gap_with_spin_orbit_eV": 3.82}, "ground_state": {"method": "r²SCAN", "program": "dft", "energy_above_hull_meV_per_atom": 0, "band_gap_eV": 2.52, "band_gap_with_spin_orbit_eV": 2.42, "magnetic_order": "none"}, "notes_on_the_results": {"notes": ["On 16 k-points, with the screening and the empty bands cut off at 100 eV, G₀W₀'s gap is an unconverged 3.67 eV. Extrapolating the mesh, from 8 and 16 points, changes that by −0.01 eV. Extrapolating the basis, by runs with harder PAW files and cutoffs of up to 260 eV on a coarser mesh, and by a remainder that is fitted to higher cutoffs in small cells, changes it by +0.22 eV. An edge lies between the mesh's points, where the correction is interpolated. The numerical error is about ±0.08 eV, mostly from the basis."]}, "run_times": {"this_property": ["G₀W₀@r²SCAN quasiparticle energies with their ground state, 5 runs (24 atoms): from 15 s (8 k-points, 659 bands, 100 eV screening cutoff) to 62 s (4 k-points, 1,336 bands, 165 eV screening cutoff) on 4 vCPUs (AMD EPYC), summing to 2.5 min.", "G₀W₀@r²SCAN quasiparticle energies with their ground state (24 atoms, 4 k-points, 2,589 bands, 260 eV screening cutoff): 54 s on 16 vCPUs (AMD EPYC).", "r²SCAN single point with band energies (24 atoms, 75 k-points, bands at 4 k-points): 9 s on 4 vCPUs (AMD EPYC).", "r²SCAN+SOC single point with band energies (24 atoms, 75 k-points, with a search for the band edges over many further k-points): 14 s on 16 vCPUs (AMD EPYC).", "Together these used 29 vCPU-minutes."]}}